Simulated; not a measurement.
{"formula": "CuHgSeBr", "space_group": "Pmma", "property": "point defect", "of": {"defect": "Se vacancy"}, "method": {"name": "HSE06 supercell at one k-point, with the atoms held where r²SCAN+rVV10 left them after a search in PBEsol, and corrected for its size", "program": "VASP 6.6.1, with our DFT code for the band gap and the permittivities, and pydefect 0.10.1 for the correction", "known_error": "Seven anion vacancies' levels were 0.5 eV from measured ones on average."}, "notes": ["Charges from +2 to −2 were calculated, in a supercell of 48 atoms whose images lie 9.6 Å apart. There, at one mean-value k-point, away from Γ, VASP relaxed 13 defect structures with PBEsol, and then, with r²SCAN+rVV10, the best at each charge that the defect held. A relaxation stops, often at its first step in the second functional, once it is predicted to gain under 4 meV more in the first or 8 meV in the second, and that gain is counted. One that runs out of steps may have up to 50 meV left. The size correction (after Kumagai and Oba) uses a static permittivity of 9.1 to 13.5 by axis.", "VASP then ran HSE06 on three of the defect's structures and on the perfect cell, with the atoms held. Those are the states that were stable in r²SCAN or might become so, and the hybrid hasn't tested any other charge. The valence-band top is the perfect cell's highest level, moved by r²SCAN's step from its k-point to the true top, and the gap of 1.8 eV is HSE06's by our DFT code. These values leave out spin–orbit coupling, which hardly changes the ground state's gap.", "The remaining notes are on the crystal's structure and ground state.", "r²SCAN binds monovalent Cu in halides too weakly against divalent Cu and the metal, by 0.3 to 0.5 eV for each Cu atom in our tests against measurement. So it makes the real CuCl, CuBr and CuI unstable, and halides with less Cu too stable.", "r²SCAN+rVV10 puts Cu's and Ag's filled d levels too high, so such a compound's gap is typically 0.6 to 1.1 eV too narrow, and can close."], "caution": "Some of these results are doubtful; see the notes after them.", "values": {"host_band_gap_eV": 1.82, "stable_charges": [0, -2], "further_charges_may_be_stable": true, "transition_levels": [{"charges": "0/-2", "above_valence_band_eV": 1.77, "below_conduction_band_eV": 0.05}]}, "structure": {"cell": {"a": 9.883, "b": 4.264, "c": 9.631}, "sites": [["Cu", "4i", 0.1109, 0, 0.279], ["Hg", "2b", 0, 0.5, 0], ["Hg", "2f", 0.25, 0.5, 0.7152], ["Se", "4j", -0.004, 0.5, 0.7399], ["Br", "2e", 0.25, 0, 0.0486], ["Br", "2e", 0.25, 0, 0.4878]], "relaxed_in": "r²SCAN+rVV10", "starting_structure": "a measured one from the Crystallography Open Database"}, "ground_state": {"method": "r²SCAN+rVV10", "program": "our DFT code", "energy_above_hull_meV_per_atom": 23, "magnetic_order": "none"}, "notes_on_the_results": {"notes": ["As the Fermi level rises through the gap, the defect's charge goes from 0 to −2. (0/−2) lies 1.77 eV above the valence-band top and 0.05 eV below the conduction-band bottom. It takes more than one electron at once (negative U), and there the charge −1 lies 0.16 eV higher. No positive state was found to be stable in the gap.", "Counting from the valence-band top, the study from r²SCAN+rVV10's energies, in the same gap, has (0/−2) at 1.56 eV.", "At a charge of 0, its 2 nearest Cu (at first 2.39 Å away) move by up to 0.7 Å outwards and 0.5 Å inwards, and its 2 nearest Hg (at first 2.51 Å away) move about 0.55 Å inwards. At a charge of −2, one Hg atom nearby moves 2.1 Å, into the empty site, and then has 2 Cu at 2.59 to 2.74 Å and 1 Hg at 2.84 Å, while one other Hg atom moves 1.2 Å.", "That near the conduction-band bottom, and at so high a charge, (0/−2) may not lie in the gap at all, given the error of the correction for the cell's size.", "At a charge of −2 it has in effect become Hg on Se's site beside a vacancy of Hg. No barrier to that change was calculated, so a plain vacancy may persist, with other levels. Only the nearest neighbours are listed, so longer bonds may be left out.", "The study in r²SCAN has these doubts, which the hybrid hasn't tested. With the Fermi level at the valence-band top, Br on Se's site and a distant vacancy of Br together cost 0.5 eV less, so there this vacancy may turn into such a pair."]}, "run_times": {"this_property": ["Our DFT code, r²SCAN single point, 2 runs (16 atoms): 16 s (24 k-points) and 31 s (108 k-points) on 4 vCPUs (AMD EPYC).", "Our DFT code, r²SCAN single point with band energies (16 atoms, 72 k-points, bands at 81 k-points): 34 s on 16 vCPUs (AMD EPYC).", "Our DFT code, r²SCAN single point with band energies (16 atoms, 72 k-points, bands at 4 k-points): 26 s on 4 vCPUs (AMD EPYC).", "Our DFT code, HSE06 single point with band energies (16 atoms, 63 k-points, bands at 2 k-points): 2.1 min on 32 vCPUs (AMD EPYC).", "Our DFT code, r²SCAN single point with band energies (16 atoms, 63 k-points, bands at 4 k-points): 15 s on 4 vCPUs (AMD EPYC).", "Our DFT code, r²SCAN DFPT Γ-point phonons, permittivity and Born charges with their ground state (16 atoms, 72 k-points, further k-points of its own for the field's response): 3.1 min on 16 vCPUs (AMD EPYC).", "pydefect, finite-size charge corrections, 13 runs: 2 to 3 s each on 4 vCPUs (AMD EPYC), summing to 30 s.", "Its runs, timed or not, include those on the perfect crystal, and the semilocal search for the defect's structures."]}}